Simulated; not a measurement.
{"formula": "S", "space_group": "C222_1", "property": "band gap", "method": {"name": "HSE06, without phonons or spin–orbit coupling, but for the values that name the coupling", "program": "dft", "known_error": "In our tests on 150 semiconductors to which it gave 1 to 4 eV, HSE06 missed the measured gap by 0.3 eV on average, and was up to about 1 eV too narrow in ionic ones."}, "notes": ["HSE06's band edges were sought on its k-mesh, at points where the ground state's bands lie at or near their edges, and where its own levels pointed to a narrower gap. So a place that symmetry doesn't fix is usually taken from those bands, and is only rough.", "Coordinates of k are in the reciprocal axes of the conventional cell.", "The remaining notes are on the crystal's structure and ground state.", "Another structure of this formula, a measured one (COD 9011362) in space group Fddd, made of separate S₈ molecules, lies 29 meV per atom below the crystal."], "values": {"band_gap_eV": 2.61, "gap_type": "indirect", "valence_top_at": "near k = (0.43, 0, 0)", "conduction_bottom_at": "Γ", "least_direct_gap_eV": 2.8, "least_direct_gap_at": "near k = (0.33, 0, 0)", "band_gap_with_spin_orbit_eV": 2.6}, "measured": ["Measured on S (orthorhombic, Fddd): band gap 2.6 eV.", "Measured on S (Fddd): band gap 2.6 eV (300 K).", "Measured on S (native sulfur, Fddd): band gap 2.6 eV (approximate)."], "structure": {"cell": {"a": 5.243, "b": 7.916, "c": 4.771}, "sites": [["S", "8c", 0.1697, 0.0977, 0.1583]], "relaxed_in": "r²SCAN+rVV10", "starting_structure": "a calculated one from the Alexandria database"}, "ground_state": {"method": "r²SCAN+rVV10", "program": "dft", "energy_above_hull_meV_per_atom": 29, "band_gap_eV": 1.83, "magnetic_order": "none"}, "notes_on_the_results": {"notes": ["The gap with spin–orbit coupling is HSE06's, less the 0.01 eV that the coupling takes from the gap in r²SCAN on this structure."]}, "run_times": {"this_property": ["HSE06 single point with band energies (4 atoms, 90 k-points, bands at 4 k-points): 7 s on 16 vCPUs (AMD EPYC).", "r²SCAN single point, 2 runs (4 atoms): 4 s (90 k-points) and 8 s (392 k-points) on 4 vCPUs (Intel Xeon).", "r²SCAN single point with band energies, 3 runs (4 atoms, 90 k-points): from 6 s (bands at 17 k-points) to 9 s (bands at 109 k-points) on 4 vCPUs (Intel Xeon), summing to 22 s.", "r²SCAN+SOC single point with band energies (4 atoms, 90 k-points, with a search for the band edges over many further k-points): 6 s on 16 vCPUs (AMD EPYC).", "Together these used 5.7 vCPU-minutes.", "Of these, the runs added for a study of the band edges with spin–orbit coupling (methods run: r²SCAN, r²SCAN+SOC) used 3.9 vCPU-minutes.", "A calculation may also rest on runs that weren't added for it."]}}